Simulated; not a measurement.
{"material": "amorphous SiO₂/largely crystalline HfO₂ with an oxide layer of 75% Sn and 25% Li", "family": "dipole layers between amorphous silica and largely crystalline hafnia", "design": {"dopant": "Sn", "codopant": "Li", "share": 25}, "added_cations_1e14_per_cm2": {"Li": 1.81, "Sn": 5.44}, "method": "Learned potentials made this structure. NEP89 quenched the two films, and PET-MAD relaxed them, and then, with every mass set to 25 u, melted the middle of the stack at 5000 K, held it at 3200 K for 4.5 ps, cooled it to 1400 K in 9 ps and then to 100 K, and relaxed it. r²SCAN at 500 eV (PAW, Γ point, dipole correction) then relaxed it for up to 12 steps, towards 0.12 eV/Å. Atoms tagged 0 stayed where the potentials put them, and those tagged 2 moved as one body. The undoped stacks' and crystalline oxides' values were calculated beforehand in the DFT code, with the same PAW files. A threshold shift is the vacuum step of a blank, which is the same stack with a layer of HfO₂, less this stack's.", "check_against_measurements": "This method missed its check: for six elements, differences between mean shifts were 0.32 V off, where 0.25 was allowed and predicting no change gives 0.44. That supports a large change's direction, and not its size. The other quantities are unchecked. No measured shift was compared for Li. No measured shift was compared for Sn.", "limits": "There is no silicon channel, gate metal or fixed charge, and the layer was put at the interface by hand. The potentials have no explicit long-range electrostatics. PET-MAD's energies favour large dipoles more than r²SCAN's do, so it probably exaggerates differences between layers. The slab's free faces can set its gap. The melt's height is fixed by an assumed volume for each oxide, which the added thickness mostly repeats.", "note": "This is one small glass. Its step scatters from glass to glass by 0.6 to 1.2 V, depending on the layer, so only the mean of many is a prediction. A state's shares are as the DFT code divides it among the atoms, and another division would give other shares.", "zero_of_the_shifts": "The blank only adds HfO₂ to HfO₂, which should shift nothing, yet its vacuum step lies 0.26 ± 0.05 V from that of the stack with no layer, for an unknown cause. So the zero of these shifts is unsure by about that much, and those from the blank were mostly more negative than the measured ones.", "threshold_shift_of_all_cells_V": {"mean": -0.307, "standard_error": 0.076, "cells": 122, "mean_from_the_stack_with_no_layer": -0.059}, "r2SCAN": {"vacuum_step_hafnia_less_silica_eV": -1.074, "slab_gap_eV": 3.113, "highest_filled_state_shares": {"O": 0.97, "Si": 0.01, "Hf": 0.01, "Li": 0.0, "Sn": 0.02}, "lowest_empty_state_shares": {"O": 0.58, "Si": 0.01, "Hf": 0.1, "Li": 0.0, "Sn": 0.3}, "threshold_shift_V": 0.124, "largest_force_left_eV_per_angstrom": 0.047, "dopants": {"Li": {"effective_coordination_number": 3.1, "oxygen_bond_angstrom": 1.97, "share_of_its_oxygens_on_Si": 0.83, "share_of_its_oxygens_on_Hf": 0.33}, "Sn": {"effective_coordination_number": 4.96, "oxygen_bond_angstrom": 2.032, "share_of_its_oxygens_on_Si": 0.21, "share_of_its_oxygens_on_Hf": 0.71}}, "Si_O_Si_bridges": 44, "oxygens_on_one_Si": 8, "O_O_bonds": 0}, "structure_from_the_learned_potentials": {"cell_angstrom": [10.5, 10.5, 29.0], "elements": "O O O O Si O O Si O O O Si O O Si O O Si O O O O O O O O O O Si O Si O Si O O Si O Si O O O O Si O Si O O Si O O Si Si Si O O Si O O O O O Si Si O Si Si O Si Si Si O O O O O O O O O O Hf Hf Hf Hf Hf O Hf O O Hf Hf O O O O O O O O Hf O O O Hf Hf O Hf O O Hf Hf O Hf O O Hf O O O O O O Hf O O Hf Hf Hf O O Hf Hf Hf O Hf O O O O O O O O O Li O Sn Sn O Sn O O O Sn O O O O Sn Li Sn O O O O", "tags": "010000101011000010001100101101100111011101101010101010001111111000110110212121212221211122121222221122121221111222212111122112112111222211111221111111111111111111111", "positions_angstrom": [[1.927, 1.31, 7.794], [0.157, 1.929, 12.477], [3.949, 4.829, 6.022], [0.362, 1.265, 5.673], [1.901, 1.433, 6.161], [4.692, 8.739, 5.538], [6.737, 6.642, 12.257], [2.369, 4.428, 6.152], [3.816, 4.081, 12.315], [0.579, 6.617, 7.596], [0.224, 6.553, 12.346], [5.366, 6.815, 13.124], [9.398, 4.539, 7.373], [5.057, 4.369, 8.223], [8.849, 8.543, 6.218], [2.846, 0.21, 5.646], [10.377, 9.619, 12.244], [0.757, 1.27, 8.91], [10.086, 7.746, 5.497], [2.122, 8.178, 6.017], [8.123, 3.394, 18.296], [8.811, 4.985, 11.52], [7.41, 8.107, 5.585], [7.438, 3.297, 8.599], [4.932, 2.791, 10.101], [5.612, 6.641, 6.832], [4.508, 8.177, 9.879], [2.022, 8.359, 10.947], [5.364, 5.053, 6.792], [1.01, 4.238, 11.708], [4.037, 2.739, 11.456], [6.166, 9.104, 7.656], [8.04, 3.655, 7.122], [2.555, 2.159, 11.123], [0.062, 5.338, 9.681], [8.673, 8.134, 9.396], [9.86, 1.13, 8.105], [3.753, 4.522, 13.906], [4.817, 1.692, 12.361], [0.361, 2.521, 9.871], [2.357, 2.89, 5.599], [7.771, 9.298, 10.002], [7.497, 5.836, 11.082], [6.804, 4.389, 6.311], [1.047, 2.683, 11.377], [1.598, 4.3, 7.608], [3.829, 9.723, 12.057], [5.981, 8.136, 6.349], [6.39, 10.121, 12.14], [1.528, 5.65, 5.398], [4.968, 0.147, 12.72], [9.491, 1.085, 6.518], [5.993, 3.758, 9.382], [8.904, 10.156, 6.066], [3.611, 9.394, 7.844], [0.962, 7.053, 6.079], [3.89, 3.232, 14.865], [10.142, 8.217, 10.028], [7.936, 6.756, 9.817], [0.931, 0.01, 9.912], [6.422, 4.784, 10.516], [6.884, 0.017, 10.595], [3.6, 8.33, 11.248], [8.875, 8.168, 7.792], [4.966, 9.235, 8.735], [0.256, 5.11, 8.111], [4.087, 7.081, 12.142], [10.403, 5.36, 11.322], [3.306, 9.262, 6.245], [0.627, 9.189, 10.858], [5.537, 0.013, 9.621], [8.444, 2.309, 6.298], [2.813, 6.511, 23.54], [7.7, 5.729, 17.529], [2.808, 1.262, 23.543], [10.21, 4.298, 14.134], [6.31, 8.951, 23.599], [1.028, 8.379, 18.354], [4.558, 1.301, 21.589], [9.972, 5.999, 16.319], [9.811, 5.14, 22.069], [4.561, 2.555, 23.173], [1.062, 7.803, 23.171], [6.726, 9.476, 18.317], [8.059, 7.804, 23.17], [6.524, 2.856, 16.07], [9.786, 4.455, 17.786], [9.847, 0.147, 19.951], [8.06, 1.304, 21.588], [1.061, 2.553, 23.172], [1.049, 1.576, 19.555], [2.811, 8.952, 23.602], [7.819, 1.284, 10.744], [1.062, 4.025, 21.783], [1.057, 1.303, 21.587], [2.811, 3.703, 23.6], [9.809, 6.508, 23.541], [8.058, 6.554, 21.586], [8.244, 0.569, 17.976], [2.705, 9.387, 18.107], [6.309, 6.51, 23.541], [9.811, 3.699, 23.594], [0.894, 7.966, 14.639], [2.813, 10.39, 22.074], [10.088, 9.611, 18.13], [6.31, 1.262, 23.543], [6.31, 5.14, 22.07], [6.337, 5.324, 19.904], [9.578, 5.47, 19.583], [7.903, 6.579, 19.508], [4.554, 1.25, 19.396], [8.06, 9.277, 21.783], [6.311, 10.39, 22.073], [9.811, 8.948, 23.594], [6.311, 3.702, 23.598], [8.116, 1.823, 19.565], [4.558, 6.552, 21.584], [4.759, 0.266, 14.346], [9.083, 0.841, 14.445], [3.035, 5.294, 19.864], [6.007, 2.608, 19.151], [4.56, 4.025, 21.784], [4.56, 7.802, 23.171], [2.8, 10.488, 19.884], [9.544, 2.72, 16.306], [8.061, 2.555, 23.172], [9.918, 9.119, 14.199], [5.151, 9.183, 15.682], [4.561, 9.275, 21.784], [1.579, 1.324, 14.928], [3.008, 3.96, 18.341], [4.628, 6.517, 19.414], [9.812, 10.39, 22.071], [1.064, 9.276, 21.784], [2.811, 5.14, 22.071], [8.06, 4.026, 21.782], [6.206, 7.906, 19.536], [6.597, 10.448, 16.22], [4.683, 5.06, 17.792], [4.814, 10.132, 18.17], [3.265, 9.92, 16.185], [9.811, 1.258, 23.544], [1.06, 6.551, 21.586], [8.528, 8.244, 18.491], [9.094, 0.885, 12.161], [6.466, 0.246, 19.97], [3.417, 1.452, 15.577], [0.604, 6.034, 14.306], [3.722, 7.712, 18.171], [0.017, 2.415, 14.499], [5.069, 5.502, 14.031], [9.418, 9.208, 16.261], [5.441, 8.098, 14.108], [7.938, 1.455, 16.068], [2.457, 5.361, 14.347], [2.848, 2.571, 19.757], [3.784, 2.133, 17.473], [8.573, 7.698, 14.324], [6.368, 4.026, 17.656], [8.769, 2.328, 9.682], [8.384, 7.321, 16.284], [9.979, 2.724, 19.561], [1.207, 3.936, 17.697], [6.479, 8.02, 16.747], [1.088, 0.487, 17.878]]}, "structure_after_r2SCAN": {"cell_angstrom": [10.5, 10.5, 29.0], "elements": "O O O O Si O O Si O O O Si O O Si O O Si O O O O O O O O O O Si O Si O Si O O Si O Si O O O O Si O Si O O Si O O Si Si Si O O Si O O O O O Si Si O Si Si O Si Si Si O O O O O O O O O O Hf Hf Hf Hf Hf O Hf O O Hf Hf O O O O O O O O Hf O O O Hf Hf O Hf O O Hf Hf O Hf O O Hf O O O O O O Hf O O Hf Hf Hf O O Hf Hf Hf O Hf O O O O O O O O O Li O Sn Sn O Sn O O O Sn O O O O Sn Li Sn O O O O", "tags": "010000101011000010001100101101100111011101101010101010001111111000110110212121212221211122121222221122121221111222212111122112112111222211111221111111111111111111111", "positions_angstrom": [[1.927, 1.31, 7.794], [0.444, 1.807, 12.41], [3.949, 4.829, 6.022], [0.362, 1.265, 5.673], [1.901, 1.433, 6.161], [4.692, 8.739, 5.538], [6.944, 6.606, 12.236], [2.369, 4.428, 6.152], [3.969, 3.866, 12.365], [0.579, 6.617, 7.596], [0.388, 6.443, 12.331], [5.563, 6.69, 13.091], [9.398, 4.539, 7.373], [5.057, 4.369, 8.223], [8.849, 8.543, 6.218], [2.846, 0.21, 5.646], [10.555, 9.533, 12.171], [0.757, 1.27, 8.91], [10.086, 7.746, 5.497], [2.122, 8.178, 6.017], [8.836, 3.145, 18.306], [8.928, 4.868, 11.505], [7.41, 8.107, 5.585], [7.438, 3.297, 8.599], [5.108, 2.712, 10.116], [5.612, 6.641, 6.832], [4.59, 8.137, 9.867], [2.172, 8.315, 10.914], [5.364, 5.053, 6.792], [1.191, 4.187, 11.632], [4.173, 2.584, 11.426], [6.166, 9.104, 7.656], [8.04, 3.655, 7.122], [2.702, 2.113, 10.934], [0.121, 5.304, 9.679], [8.787, 8.087, 9.388], [9.86, 1.13, 8.105], [4.071, 4.317, 13.942], [4.858, 1.481, 12.335], [0.396, 2.517, 9.864], [2.357, 2.89, 5.599], [7.879, 9.243, 9.978], [7.643, 5.768, 11.059], [6.804, 4.389, 6.311], [1.222, 2.638, 11.294], [1.598, 4.3, 7.608], [3.993, 9.531, 12.188], [5.981, 8.136, 6.349], [6.564, 9.992, 12.094], [1.528, 5.65, 5.398], [5.172, -0.025, 12.738], [9.491, 1.085, 6.518], [6.027, 3.777, 9.37], [8.904, 10.156, 6.066], [3.611, 9.394, 7.844], [0.962, 7.053, 6.079], [4.335, 3.082, 14.95], [10.283, 8.171, 9.954], [8.106, 6.686, 9.811], [1.0, -0.01, 9.87], [6.485, 4.804, 10.492], [7.0, -0.042, 10.564], [3.74, 8.214, 11.273], [8.875, 8.168, 7.792], [4.966, 9.235, 8.735], [0.256, 5.11, 8.111], [4.265, 6.936, 12.117], [10.52, 5.268, 11.312], [3.306, 9.262, 6.245], [0.778, 9.133, 10.777], [5.607, -0.025, 9.642], [8.444, 2.309, 6.298], [3.575, 6.161, 23.437], [8.37, 5.46, 17.459], [3.571, 0.912, 23.44], [10.549, 4.095, 14.077], [7.073, 8.601, 23.496], [1.663, 8.07, 18.223], [5.32, 0.951, 21.486], [10.599, 5.789, 16.245], [10.573, 4.79, 21.966], [5.323, 2.205, 23.07], [1.824, 7.453, 23.067], [7.426, 9.169, 18.233], [8.822, 7.454, 23.067], [7.216, 2.67, 16.034], [10.5, 4.171, 17.684], [10.579, -0.176, 19.843], [8.822, 0.954, 21.485], [1.823, 2.203, 23.068], [1.783, 1.257, 19.47], [3.574, 8.602, 23.499], [7.942, 1.217, 10.748], [1.824, 3.675, 21.679], [1.819, 0.953, 21.484], [3.573, 3.353, 23.497], [10.572, 6.158, 23.438], [8.82, 6.204, 21.483], [8.936, 0.296, 17.884], [3.354, 9.046, 18.043], [7.071, 6.16, 23.438], [10.573, 3.349, 23.491], [1.377, 7.795, 14.438], [3.575, 10.04, 21.971], [10.769, 9.353, 17.985], [7.073, 0.912, 23.44], [7.073, 4.79, 21.967], [7.083, 4.994, 19.787], [10.317, 5.18, 19.468], [8.646, 6.287, 19.431], [5.259, 0.924, 19.281], [8.822, 8.927, 21.68], [7.073, 10.04, 21.97], [10.574, 8.598, 23.491], [7.074, 3.352, 23.494], [8.853, 1.52, 19.488], [5.321, 6.202, 21.481], [5.242, 0.136, 14.367], [9.613, 0.623, 14.397], [3.782, 4.964, 19.779], [6.718, 2.273, 19.071], [5.323, 3.675, 21.68], [5.322, 7.452, 23.068], [3.529, 10.159, 19.785], [10.199, 2.452, 16.285], [8.823, 2.205, 23.068], [10.34, 8.877, 14.097], [5.709, 9.023, 15.698], [5.323, 8.925, 21.681], [2.122, 1.161, 14.737], [3.716, 3.668, 18.231], [5.355, 6.205, 19.319], [10.574, 10.04, 21.968], [1.827, 8.926, 21.681], [3.573, 4.79, 21.967], [8.822, 3.676, 21.679], [6.931, 7.588, 19.451], [7.256, 10.205, 16.111], [5.389, 4.779, 17.704], [5.511, 9.809, 18.021], [3.798, 9.682, 16.156], [10.573, 0.908, 23.44], [1.822, 6.201, 21.483], [9.226, 7.955, 18.396], [9.341, 0.732, 12.132], [7.186, -0.086, 19.867], [3.892, 1.237, 15.54], [0.958, 5.847, 14.24], [4.406, 7.399, 18.109], [0.513, 2.231, 14.414], [5.351, 5.332, 13.941], [9.992, 8.951, 16.164], [5.686, 7.927, 14.112], [8.549, 1.22, 16.025], [2.764, 5.107, 14.424], [3.569, 2.265, 19.656], [4.46, 1.81, 17.401], [9.054, 7.384, 14.285], [7.083, 3.766, 17.668], [8.794, 2.392, 9.75], [8.96, 7.052, 16.234], [10.729, 2.411, 19.441], [1.929, 3.702, 17.566], [7.081, 7.76, 16.665], [1.787, 0.198, 17.773]]}, "run_times": ["melt and quench of 2 cells with the learned potential PET-MAD, 64 runs (165 atoms): 2,043 to 7,352 s each on 4 vCPUs (AMD EPYC, Intel Xeon).", "r²SCAN relaxation, 126 runs (165 atoms): 115 to 735 s each on 16 vCPUs (AMD EPYC, Intel Xeon).", "HSE06 single point, 3 runs (165 atoms): 440 to 572 s each on 16 vCPUs (AMD EPYC)."]}